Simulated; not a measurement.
{"formula": "V5Mo2Al2", "space_group": "P-1", "property": "electric field gradients and quadrupole couplings", "method": {"name": "r²SCAN", "program": "dft", "known_error": "In our tests on 74 crystals, none a known magnet or with a U, 83 quadrupole couplings lay typically 10% from the measured ones, but small ones can be far off, and in four salts with nearly degenerate d orbitals Fe's Mössbauer splittings were mostly 1.6 to 3 times too large."}, "notes": ["The gradients are for atoms at rest. Vzz is the tensor's principal value of largest size. A coupling is the size of eQVzz/h, for the isotope's tabulated quadrupole moment Q (Stone, IAEA, INDC(NDS)-0833, 2021). A site's number counts its element's sites in the structure's order.", "The gradients are those of the magnetic state, whose order, uneven filling of the orbitals or slight distortion can give a site a gradient or an asymmetry that the structure's symmetry forbids. Where it makes a site's atoms differ, the largest is given. An NQR line leaves out the hyperfine field of that order, which would split it."], "caution": "Some of these results are doubtful; see the notes after them.", "values": {"sites": {"V1": {"Vzz_1e21_V_per_m2": 4.26, "asymmetry": 0.24, "isotope": "51V", "quadrupole_coupling_size_MHz": 5.36, "highest_NQR_line_MHz": 1.14}, "V2": {"Vzz_1e21_V_per_m2": 3.13, "asymmetry": 0.14, "isotope": "51V", "quadrupole_coupling_size_MHz": 3.94, "highest_NQR_line_MHz": 0.843}, "V3": {"Vzz_1e21_V_per_m2": 2.48, "asymmetry": 0.52, "isotope": "51V", "quadrupole_coupling_size_MHz": 3.12, "highest_NQR_line_MHz": 0.649}, "Mo": {"Vzz_1e21_V_per_m2": 4.05, "asymmetry": 0.18, "isotope": "95Mo", "quadrupole_coupling_size_MHz": 2.15, "highest_NQR_line_MHz": 0.642}, "Al": {"Vzz_1e21_V_per_m2": -1.58, "asymmetry": 0.73, "Vzz_axis": "at 35° to its shortest bond (to V)", "isotope": "27Al", "quadrupole_coupling_size_MHz": 5.6, "highest_NQR_line_MHz": 1.55}}}, "structure": {"cell": {"a": 2.618, "b": 6.666, "c": 7.534, "alpha": 78.64, "beta": 88.09, "gamma": 81.77}, "sites": [["V", "1a", 0, 0, 0], ["V", "2i", 0.128, 0.6665, 0.5564], ["V", "2i", 0.2174, 0.3324, 0.1087], ["Mo", "2i", 0.4339, 0.6641, 0.2218], ["Al", "2i", 0.3694, 0.9976, 0.6722]], "relaxed_in": "r²SCAN", "starting_structure": "a calculated one from the Alexandria database"}, "ground_state": {"method": "r²SCAN", "program": "dft", "energy_above_hull_meV_per_atom": 113, "magnetic_order": "antiferromagnetic", "kind_of_order_is_decided_in_this_method": false}, "notes_on_the_results": {"notes": ["By Löwdin's projections, Al's p orbital along the axis of Vzz holds 0.97 electrons, and the two across it 0.81 each on average. These counts move charge from anions to cations, so they compare only between sites with like neighbours, and to about 0.03 electron. In our tests an imbalance of under 0.2 electron followed the gradient poorly.", "At V1, V2, V3 and Mo, a coarser mesh of k-points may change the gradient by up to a quarter, or by 0.04 × 10²¹ V/m² where it is small.", "The remaining notes are on the crystal's structure and ground state.", "The magnetic order is undecided, since the lowest states are too close to rank with confidence. Only some starts reach its moments, and DFT often gives such a metal moments that the real one lacks, so this one's may not be real."]}, "run_times": {"this_property": ["r²SCAN single point with electric field gradients, 2 runs (18 atoms, spin-polarised): 2.6 min (384 k-points) and 3.5 min (728 k-points) on 16 vCPUs (AMD EPYC).", "r²SCAN single point (18 atoms, 400 k-points, spin-polarised): 3.2 min on 16 vCPUs (AMD EPYC).", "Together these used 2.5 vCPU-hours."]}}